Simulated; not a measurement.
{"formula": "CeRhGa", "space_group": "Pnma", "property": "plasma frequency and Fermi velocity", "method": {"name": "r²SCAN", "program": "The DFT code and BoltzTraP2 26.3.1", "known_error": "In our tests on 28 metals, its plasma frequencies missed the measured ones by 13% in the median and were mostly too high, most of all in the magnets Fe and FeSn, at 1.7 and 2.6 times the measured."}, "notes": ["BoltzTraP2 interpolated the bands from 1024 irreducible k-points. The sums over the Fermi surface are at 300 K, without spin–orbit coupling. The plasma frequency is Drude's, unscreened. All electrons are taken to have one mean free path λ, which isn't calculated. Correlations that make electrons heavier are left out.", "These are the figures of the magnetic order that is given, and can change much with that order.", "Where Ce's 4f states lie at the Fermi level, their correlation can make the real velocity and plasma frequency far lower.", "The remaining notes are on the crystal's structure and ground state.", "r²SCAN leaves the 4f electron of trivalent Ce at the Fermi level, which can make an insulator a metal. A partly filled 4f shell has several states in r²SCAN, and a calculation can end in one that is up to 0.1 eV per atom above the lowest.", "r²SCAN can give a metal moments that are too large, or that the real one lacks, and can choose the wrong order."], "caution": "The crystal's structure or ground state is in some doubt; see the notes after the results.", "values": {"plasma_frequency_eV": 2.37, "rms_fermi_velocity_1e5_m_per_s": 1.75, "resistivity_times_mean_free_path_1e-16_ohm_m2": 19.7, "lowest_plasma_frequency_eV": 2.13, "highest_plasma_frequency_eV": 2.73, "resistivity_times_mean_free_path_along_best_axis_1e-16_ohm_m2": 15.7, "resistivity_times_mean_free_path_along_worst_axis_1e-16_ohm_m2": 23.1, "spin_polarisation_of_current_percent": -39}, "structure": {"cell": {"a": 7.395, "b": 4.652, "c": 6.929}, "sites": [["Ce", "4c", 0.03, 0.25, 0.181], ["Rh", "4c", 0.3506, 0.25, 0.9377], ["Ga", "4c", 0.1904, 0.25, 0.6116]], "relaxed_in": "r²SCAN", "starting_structure": "a calculated one from the Materials Project"}, "ground_state": {"method": "r²SCAN", "program": "dft", "energy_above_hull_meV_per_atom": 25, "magnetic_order": "ferromagnetic", "kind_of_order_is_decided_in_this_method": false}, "notes_on_the_results": {"notes": ["The plasma frequency is 2.73 eV along c, 2.19 along a and 2.13 along b, with a root mean square of 2.37.", "The resistivity times λ is 15.7 × 10⁻¹⁶ Ω m² along c, 22.2 along a and 23.1 along b, with a harmonic mean of 19.7.", "The mean plasma frequency is 1.30 eV for the majority spin and 1.98 eV for the minority spin, which add in squares. In these sums the two spins have 1.10 and 0.30 states per eV and atom, with root-mean-square velocities of 1.08 and 3.17 × 10⁵ m/s. With one relaxation time, the current's spin polarisation is 39%, in favour of the minority spin.", "The remaining notes are on the crystal's structure and ground state.", "The crystal lies 25 meV per atom above another structure of this formula, one from our own calculations in space group Pnma too but with its atoms arranged differently.", "The magnetic order is undecided, since the lowest states are too close to rank with confidence."]}, "run_times": {"this_property": ["r²SCAN single point with band energies, 8 runs (12 atoms, 384 k-points, spin-polarised): from 3.8 min (bands at 69 k-points) to 6.6 min (bands at 320 k-points) on 16 vCPUs (AMD EPYC), summing to 41 min.", "BoltzTraP2, band interpolation and Boltzmann transport, 4 runs (12 atoms, 19 bands): from 4 s (69 irreducible k-points) to 10 s (1,024 irreducible k-points) on 4 vCPUs (Intel Xeon), summing to 23 s.", "Together these used 11 vCPU-hours."]}}